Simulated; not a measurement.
{"title": "On fluorinated monoclinic HfO₂(-111), with 18.3 F per nm², one Hf atom takes 3 OiPr in exchange for the surface's halide", "sort": "ligand exchange", "process": "A model of a step in thermal atomic layer etching. Materials and reagents are varied systematically, so this pair needn't be a known or workable etch.", "surface": "fluorinated monoclinic HfO₂(-111), with 18.3 F per nm². The reacting atom is one of the top Hf atoms, chosen for its bonds to F. As prepared it has 5 F and 3 O as neighbours, of which 1 F is terminal. But the starting surface here is a rebuilt form that a search found, 1.19 eV below the prepared one in r²SCAN+rVV10, in which the Hf atom has already come out onto the surface, 6.3 Å from its site, and has 6 F as neighbours. An O and an F have also traded sites 8 Å from that atom, which gives 0.2 eV of that gain.", "notation": "Each energy is that of its equation's right side less the left, so it's negative where energy is released. What isn't in square brackets is a gas. OiPr is isopropoxide.", "series": [{"series": "On fluorides and fluorinated surfaces, a metal atom takes 3 OiPr in exchange for the surface's halide", "what_changes": "the surface", "here": "fluorinated monoclinic HfO₂(-111), with 18.3 F per nm²"}, {"series": "On fluorinated monoclinic HfO₂(-111), with 18.3 F per nm², one Hf atom takes 3 of an anionic ligand in exchange for the surface's halide", "what_changes": "the ligand", "here": "OiPr"}, {"series": "On fluorinated monoclinic HfO₂(-111), with 18.3 F per nm², one Hf atom takes one OiPr after another", "what_changes": "their number", "here": 3}], "method": {"slab": "The slab was cut from the bulk crystal, with 3 trilayers, of which the lowest is held. Some of the top layer's O were each exchanged for two F, at places that were sought with the learned potential PET-MAD and ranked in r²SCAN+rVV10. That layer is an oxyfluoride, with about a quarter of the F below the surface. Its back has the same ending, which is held too. For this record DFT relaxed all but the 48 held atoms of the slab's 132 (Hf₃₆O₄₈F₄₈), in a periodic cell of 11.87 by 12.09 Å at 114° (1.31 nm²) that is 30 Å high.", "dft": "Plane-wave PAW DFT in our DFT code, with a cutoff of 570 eV (around which the plane waves fade out), the Γ point alone, Gaussian smearing of 0.02 eV and a dipole correction. Each gas is one molecule in a box, at the same cutoff. Structures were converged on r²SCAN+rVV10's own forces, to 0.03 eV/Å unless a doubt says otherwise, by our optimiser, in which a learned potential only chooses the next point. Each energy is then a single point with a search for lower electronic states, magnetic ones included. The values in HSE06-D3(BJ), rev-vdW-DF2, RPBE and ωB97M-V are such single points on r²SCAN+rVV10's structures, and not those methods' own minima or saddles. RPBE has no dispersion term, so can put a state that dispersion binds, as it does a large adsorbed molecule, far too high.", "search": "Each changed surface was searched with the potential PET-MAD-S 1.6, learned from r²SCAN without spin, with D3(BJ) added, in 528 to 816 relaxations from random starts, short hot dynamics, ligands placed anew and hops of anions. Only forms in which every ligand is whole and bonded to the reacting atom, and no other metal atom has moved by over 1.6 Å, were counted. Those counts include a deeper search, from new starts and with more moves of anions, for the starting surface, the surface with 2 OiPr on its Hf atom and 2 F fewer, the surface with 3 OiPr on its Hf atom and 3 F fewer and the surface without its Hf atom and 4 F. The prepared surface stays the start unless DFT puts another form over 0.1 eV lower. A further search began from a form of the state before that DFT had relaxed. More starts were then made from these states' forms and their relatives' (with other ligands, or more or fewer, on this slab or a like one), and most were first relaxed and ranked with a second learned potential. Such a start led DFT to the given form of [the starting surface], [the surface with 2 OiPr on its Hf atom and 2 F fewer], [the surface with 3 OiPr on its Hf atom and 3 F fewer] and [the surface without its Hf atom and 4 F]. This record's counts and times leave out that ranking, and the starts that weren't kept. Molecules' shapes and spins were searched with the learned potential OrbMol-v2. DFT relaxed the lowest one or few of each, and its own lowest is given. A lower form may exist."}, "known_errors": ["This sort missed our check against the temperatures at which chlorosilanes and TiCl₄ begin to etch fluoride powders, which tests only an order. Over 17 cases, the energy of an atom's whole removal from one flat face in r²SCAN+rVV10 put 28 of 38 like pairs (74%) in the measured order, where the mark was 75% and chance gives 50%. Those cases rest on seven slabs, and no other ligand or sort of surface was tested.", "A search with twice the effort and another seed led DFT to a form of one of the changed surfaces over 0.1 eV lower in 11 of 46 repeated cases (by up to 1.33 eV). Those repeats were made without any deeper search. On halides, slabs with 1.5 to 2.1 times the atoms changed 12 cases' energies by 0.076 eV on average (2.1% of their mean size), and by at most 0.22. VASP, on the same structures and where it found the same total moments, changed 26 cases' energies by 0.035 eV on average (1.3% of their mean size), and by at most 0.18. A finer k-mesh changed 24 cases' energies by 0.007 eV on average (0.2% of their mean size), and by at most 0.08.", "With two or more ligands on the atom, one search alone can miss a far lower form. ", "Molecules and crystals passed our check of the changes between like cases, against measured or tabulated enthalpies, which include the vibrations that these energies lack. r²SCAN+rVV10's mean errors, with their shares of the enthalpies' mean size, were 0.17 eV (5%) for 19 sublimations of halides, 0.10 eV (9%) for 13 gaseous dimers and adducts, 0.31 eV (33%) for 9 gas reactions that each exchange two to four F for Cl (half of it from InF₃ alone) and 0.33 eV (35%) for 4 reactions that form gaseous acetylacetonates. In the first two groups its values mostly lie above the enthalpies. On r²SCAN+rVV10's structures the four shares were 4, 8, 50 and 52% in HSE06-D3(BJ); 11, 10, 39 and 46% in rev-vdW-DF2; 43, 42, 41 and 53% in RPBE; 4, 5, 35 and 24% in ωB97M-V.", "Energies are electronic ones, extrapolated to no smearing, with no zero-point, thermal or entropy terms and no spin–orbit coupling. They hold for this slab and coverage, and the slab's size wasn't varied for this case.", "These are differences between minima. No barrier was calculated, nor any decomposition of the ligands, and each gas is the one written molecule, though some would condense or form larger ones."], "doubts": ["Some of these results are doubtful; see the notes after them."], "values": [{"quantity": "energy to take up the last ligand from its acid", "definition": "[the surface with 2 OiPr on its Hf atom and 2 F fewer] + iPrOH → [the surface with 3 OiPr on its Hf atom and 3 F fewer] + HF", "eV": {"r²SCAN+rVV10": 0.11, "HSE06-D3(BJ)": 0.03, "rev-vdW-DF2": 0.1, "RPBE": 0.47, "ωB97M-V": 0.05}, "agreement": "The 4 methods with dispersion agree on the sign, and span 0.08 eV, or 73% of r²SCAN+rVV10's value. RPBE, without dispersion, has the same sign as r²SCAN+rVV10."}, {"quantity": "energy for the atom to leave with its ligands", "definition": "[the surface with 3 OiPr on its Hf atom and 3 F fewer] → [the surface without its Hf atom and 4 F] + HfF(OiPr)₃", "eV": {"r²SCAN+rVV10": 4.31, "HSE06-D3(BJ)": 3.94, "rev-vdW-DF2": 3.25, "RPBE": -0.26, "ωB97M-V": 4.52}, "agreement": "The 4 methods with dispersion agree on the sign, and span 1.27 eV, or 29% of r²SCAN+rVV10's value. RPBE, without dispersion, has the opposite sign to r²SCAN+rVV10."}, {"quantity": "energy for the atom to leave as its plain halide", "definition": "[the starting surface] → [the surface without its Hf atom and 4 F] + HfF₄", "eV": {"r²SCAN+rVV10": 2.78, "HSE06-D3(BJ)": 2.59, "rev-vdW-DF2": 2.19, "RPBE": 1.03, "ωB97M-V": 2.87}, "agreement": "The 4 methods with dispersion agree on the sign, and span 0.68 eV, or 24% of r²SCAN+rVV10's value. RPBE, without dispersion, has the same sign as r²SCAN+rVV10."}, {"quantity": "energy of the whole removal from this site", "definition": "[the starting surface] + 3 iPrOH → [the surface without its Hf atom and 4 F] + HfF(OiPr)₃ + 3 HF", "eV": {"r²SCAN+rVV10": 4.0, "HSE06-D3(BJ)": 3.62, "rev-vdW-DF2": 3.33, "RPBE": 2.58, "ωB97M-V": 3.98}, "agreement": "The 4 methods with dispersion agree on the sign, and span 0.67 eV, or 17% of r²SCAN+rVV10's value. RPBE, without dispersion, has the same sign as r²SCAN+rVV10."}], "notes": ["With 2 OiPr, 1 of the surface's own O has changed site. That state's energy includes this, on which the methods can differ much.", "With 2 OiPr, the Hf atom has moved 6.6 Å from its place in the rebuilt surface.", "With 3 OiPr, 1 of the surface's own O has changed site. That state's energy includes this, on which the methods can differ much.", "With 3 OiPr, the Hf atom has moved 6.5 Å from its place in the rebuilt surface."], "states": {"about": "All of these are r²SCAN+rVV10's, unless a key names another method. An atom's number is its place in the cell, and a bonded neighbour is any atom within about 1.3 times the sum of the covalent radii. A slab's gap and edges are those of the whole thin slab at its k-points, surface states and underside included, so they aren't the material's own. Where a molecule has no bound empty level, its LUMO is a state of its box. The dipole is the whole cell's, and is positive where its positive end is on top. Numbers differ from state to state. Positions are those of the reacting atom, its ligands and their bonded neighbours, or of the atoms around a vacancy, with the vacuum along +z.", "each": [{"state": "the starting surface", "formula": "Hf₃₆O₄₈F₄₈", "other_starts_relaxed_by_dft_lie_higher_by_eV": [0.22, 0.35, 0.62, 0.67, 0.68, 0.76, 0.77, 0.9, 1.19], "bonded_neighbours_Å": {"Hf112": "F127 1.88, F131 1.89, F95 1.89, F125 2.19, F130 2.20, F128 2.22"}, "bonds_that_tie_it_to_the_surface_Å": {"Hf112": [2.19, 2.2, 2.22]}, "bader_charges_e": {"Hf112": 2.85}, "gap_eV": {"r²SCAN+rVV10": 5.09, "HSE06-D3(BJ)": 6.27}, "band_edges_from_the_vacuum_eV": {"r²SCAN+rVV10": {"highest_filled": -9.91, "lowest_empty": -4.83}, "HSE06-D3(BJ)": {"highest_filled": -10.78, "lowest_empty": -4.51}}, "dipole_e_Å": -0.24, "positions_Å": "F95 0.26 -3.77 18.75; Hf112 -0.50 -2.18 18.07; F125 -1.22 -0.74 16.59; F127 -1.98 -1.86 19.19; F128 0.85 -2.43 16.33; F130 -1.84 -3.41 16.84; F131 0.70 -0.86 18.68"}, {"state": "the surface with 2 OiPr on its Hf atom and 2 F fewer", "formula": "Hf₃₆C₆H₁₄O₅₀F₄₆", "other_starts_relaxed_by_dft_lie_higher_by_eV": [0.56, 0.62, 1.12, 1.25, 1.44, 1.79, 1.97, 1.97, 2.16], "bonded_neighbours_Å": {"Hf111": "F130 1.89, F125 2.04, F121 2.16, O131 2.02, O142 2.04, O108 2.28"}, "bonds_that_tie_it_to_the_surface_Å": {"Hf111": [2.04, 2.16, 2.28]}, "ligands'_bonds_to_metal_atoms_Å": ["OiPr: O131–Hf111 2.02, O131–Hf113 2.20", "OiPr: O142–Hf102 2.19, O142–Hf111 2.04"], "rise_from_its_starting_place_Å": -0.84, "bader_charges_e": {"Hf111": 2.78, "O131": -1.21, "O142": -1.22, "sum over the ligands": -1.16}, "gap_eV": {"r²SCAN+rVV10": 4.88, "HSE06-D3(BJ)": 6.02}, "dipole_e_Å": 0.93}, {"state": "the surface with 3 OiPr on its Hf atom and 3 F fewer", "formula": "Hf₃₆C₉H₂₁O₅₁F₄₅", "other_starts_relaxed_by_dft_lie_higher_by_eV": [0.55, 0.62, 0.68, 1.35, 1.45, 2.19, 2.19, 2.2, 2.28], "bonded_neighbours_Å": {"Hf111": "O152 1.88, O130 2.03, O141 2.06, O108 2.29, F125 2.06, F121 2.18"}, "bonds_that_tie_it_to_the_surface_Å": {"Hf111": [2.06, 2.18, 2.29]}, "ligands'_bonds_to_metal_atoms_Å": ["OiPr: O130–Hf111 2.03, O130–Hf113 2.20", "OiPr: O141–Hf102 2.19, O141–Hf111 2.06", "OiPr: O152–Hf111 1.88"], "rise_from_its_starting_place_Å": -0.85, "bader_charges_e": {"Hf111": 2.71, "O130": -1.22, "O141": -1.23, "O152": -1.21, "sum over the ligands": -1.77}, "gap_eV": {"r²SCAN+rVV10": 4.84, "HSE06-D3(BJ)": 5.95}, "band_edges_from_the_vacuum_eV": {"r²SCAN+rVV10": {"highest_filled": -7.4, "lowest_empty": -2.57}, "HSE06-D3(BJ)": {"highest_filled": -8.22, "lowest_empty": -2.26}}, "dipole_e_Å": 1.37, "positions_Å": "Hf102 -7.34 3.36 14.65; O108 -6.19 1.46 14.98; Hf111 -5.75 1.63 17.22; Hf113 -7.60 -0.27 14.99; F121 -4.28 2.96 16.31; F125 -4.22 0.60 16.31; O130 -7.17 0.19 17.11; C131 -7.61 -0.90 18.01; C132 -6.43 -1.51 18.73; C133 -8.66 -0.34 18.95; H134 -8.07 -1.66 17.37; H135 -5.99 -0.79 19.42; H136 -6.78 -2.37 19.30; H137 -5.67 -1.86 18.03; H138 -9.47 0.13 18.39; H139 -9.09 -1.16 19.54; H140 -8.22 0.38 19.63; O141 -6.93 3.27 16.80; C142 -7.45 4.20 17.83; C143 -6.30 4.79 18.60; C144 -8.44 3.45 18.69; H145 -7.97 4.98 17.28; H146 -5.79 4.03 19.20; H147 -5.59 5.28 17.94; H148 -6.69 5.56 19.28; H149 -7.94 2.67 19.27; H150 -8.92 4.14 19.39; H151 -9.23 3.00 18.07; O152 -5.12 1.59 19.00; C153 -4.17 1.31 20.03; C154 -3.00 0.55 19.43; C155 -3.75 2.62 20.67; H156 -4.68 0.69 20.77; H157 -2.28 0.29 20.21; H158 -2.49 1.16 18.68; H159 -3.33 -0.37 18.96; H160 -3.27 3.27 19.93; H161 -3.04 2.43 21.48; H162 -4.61 3.15 21.09"}, {"state": "iPrOH", "formula": "C₃H₈O", "bonded_neighbours_Å": {"H1": "O2 0.96"}, "bader_charges_e": {"H1": 0.55, "O2": -1.11}}, {"state": "HF", "formula": "HF", "bonded_neighbours_Å": {"H1": "F2 0.92"}, "bader_charges_e": {"H1": 0.72, "F2": -0.72}}, {"state": "the surface without its Hf atom and 4 F", "formula": "Hf₃₅O₄₈F₄₄", "other_starts_relaxed_by_dft_lie_higher_by_eV": [0.29, 0.32, 0.35, 0.35, 0.69, 0.93, 1.0, 1.0, 1.02, 1.18], "bonded_neighbours_Å": {"F124": "Hf105 1.89", "F126": "Hf111 1.89", "F121": "Hf103 1.89", "Hf105": "F124 1.89, F100 2.22, O93 2.11, O110 2.14, O88 2.18, O86 2.21, O80 2.23", "F123": "Hf106 1.90", "Hf112": "F127 1.87, F116 2.10, F99 2.22, F113 2.43, O85 2.05, O110 2.12, O88 2.14", "Hf106": "F123 1.90, F119 2.18, O89 2.10, O108 2.12, O85 2.14, O91 2.23, O79 2.27"}, "gap_eV": {"r²SCAN+rVV10": 5.04, "HSE06-D3(BJ)": 6.23}, "dipole_e_Å": -0.01, "positions_Å": "Hf105 -3.50 9.35 14.50; Hf106 2.61 13.06 14.53; Hf112 -0.61 10.79 15.18; F121 -6.46 10.78 16.63; F123 2.82 12.85 16.41; F124 -3.72 9.42 16.38; F126 -7.11 7.24 16.94"}, {"state": "HfF(OiPr)₃", "formula": "HfC₉H₂₁O₃F", "bonded_neighbours_Å": {"Hf1": "O25 1.91, O14 1.91, O3 1.91, F2 1.92"}, "bader_charges_e": {"Hf1": 2.67, "F2": -0.73, "O3": -1.26, "O14": -1.26, "O25": -1.26}, "homo_lumo_gap_eV": {"r²SCAN+rVV10": 6.18, "HSE06-D3(BJ)": 6.72}, "positions_Å": "Hf1 10.68 9.05 8.04; F2 10.88 8.08 6.39; O3 11.00 7.87 9.50; C4 11.16 7.27 10.77; C5 9.80 6.94 11.35; C6 11.97 8.18 11.67; H7 11.72 6.34 10.61; H8 9.23 7.86 11.52; H9 9.24 6.30 10.67; H10 9.91 6.42 12.31; H11 12.94 8.42 11.21; H12 12.16 7.72 12.64; H13 11.43 9.12 11.83; O14 8.91 9.76 8.14; C15 7.73 10.43 8.49; C16 7.26 9.96 9.85; C17 7.97 11.93 8.45; H18 6.97 10.17 7.74; H19 6.31 10.43 10.12; H20 8.00 10.21 10.61; H21 7.12 8.88 9.86; H22 8.72 12.20 9.20; H23 7.05 12.48 8.68; H24 8.33 12.24 7.47; O25 11.95 10.49 8.07; C26 12.67 11.67 8.33; C27 12.62 11.98 9.82; C28 12.10 12.80 7.49; H29 13.71 11.49 8.03; H30 11.59 12.16 10.13; H31 13.01 11.14 10.40; H32 13.21 12.87 10.05; H33 11.06 12.99 7.77; H34 12.68 13.72 7.63; H35 12.13 12.54 6.43"}, {"state": "HfF₄", "formula": "HfF₄", "bonded_neighbours_Å": {"Hf1": "F5 1.89, F2 1.89, F4 1.89, F3 1.89"}, "bader_charges_e": {"Hf1": 2.78, "F5": -0.69}}]}, "notes_on_the_results": {"doubts": ["In the surface with 2 OiPr on its Hf atom and 2 F fewer, 3 atoms that lay over 6 Å from the site have moved by over 0.9 Å, so its energy includes a wider rearrangement, and may depend on the cell.", "In the surface with 3 OiPr on its Hf atom and 3 F fewer, 3 atoms that lay over 6 Å from the site have moved by over 0.9 Å, so its energy includes a wider rearrangement, and may depend on the cell."]}, "run_times": ["r²SCAN+rVV10 relaxation in our DFT code, with the learned potential PET-MAD choosing the steps, 55 runs (127 to 162 atoms): 49 to 499 s each on 16 vCPUs (AMD EPYC, AMD EPYC 9755, Intel Xeon).", "r²SCAN+rVV10 single point in our DFT code, with a search for lower electronic states, 55 runs (127 to 162 atoms): 107 to 608 s each on 16 vCPUs (AMD EPYC, AMD EPYC 9755, Intel Xeon, Intel Xeon 6975P-C).", "search for low forms with the learned potential PET-MAD and D3(BJ), 15 runs (127 to 162 atoms): 1,073 to 7,821 s each on 16 vCPUs (AMD EPYC, Intel Xeon).", "search for low forms with the learned potential PET-MAD and D3(BJ), 2 runs (132 atoms): 2,645 to 3,143 s each on 32 vCPUs (AMD EPYC).", "rev-vdW-DF2 single point in our DFT code, with a search for lower electronic states, 5 runs (127 to 162 atoms): 71 to 191 s each on 16 vCPUs (AMD EPYC, AMD EPYC 9755).", "RPBE single point in our DFT code, with a search for lower electronic states, 5 runs (127 to 162 atoms): 51 to 238 s each on 16 vCPUs (AMD EPYC, AMD EPYC 9755).", "HSE06-D3(BJ) single point in our DFT code, with a search for lower electronic states, 5 runs (127 to 162 atoms): 23 to 33 s each on one H100.", "ωB97M-V single point in our DFT code, with a search for lower electronic states, 5 runs (127 to 162 atoms): 56 to 87 s each on one H100.", "search for a molecule's low forms with the learned potential OrbMol-v2, 4 runs (2 to 35 atoms): 16 to 216 s each on 8 vCPUs (AMD EPYC, Intel Xeon).", "r²SCAN+rVV10 relaxation of a molecule in our DFT code, with the learned potential OrbMol-v2 choosing the steps, 4 runs (2 to 35 atoms): 12 to 123 s each on 16 vCPUs (AMD EPYC, Intel Xeon).", "r²SCAN+rVV10 single point of a molecule in our DFT code, with a search for lower electronic states, 3 runs (2 to 12 atoms): 32 to 57 s each on 8 vCPUs (AMD EPYC).", "rev-vdW-DF2 single point of a molecule in our DFT code, with a search for lower electronic states, 3 runs (2 to 12 atoms): 18 to 24 s each on 8 vCPUs (AMD EPYC).", "RPBE single point of a molecule in our DFT code, with a search for lower electronic states, 3 runs (2 to 12 atoms): 9 to 14 s each on 8 vCPUs (AMD EPYC).", "HSE06-D3(BJ) single point of a molecule in our DFT code, with a search for lower electronic states, 2 runs (2 to 12 atoms): 19 to 32 s each on 8 vCPUs (AMD EPYC).", "a run of our DFT code that needed more memory (12 atoms): 41 s on 8 vCPUs (AMD EPYC).", "ωB97M-V single point of a molecule in our DFT code, with a search for lower electronic states (12 atoms): 16 s on one H200.", "ωB97M-V single point of a molecule in our DFT code, with a search for lower electronic states (2 atoms): 66 s on 8 vCPUs (AMD EPYC).", "r²SCAN+rVV10 single point of a molecule in our DFT code, with a search for lower electronic states (35 atoms): 128 s on 16 vCPUs (Intel Xeon 6975P-C).", "rev-vdW-DF2 single point of a molecule in our DFT code, with a search for lower electronic states (35 atoms): 157 s on 16 vCPUs (Intel Xeon).", "RPBE single point of a molecule in our DFT code, with a search for lower electronic states (35 atoms): 40 s on 16 vCPUs (AMD EPYC 9755).", "HSE06-D3(BJ) single point of a molecule in our DFT code, with a search for lower electronic states (35 atoms): 17 s on one H100.", "ωB97M-V single point of a molecule in our DFT code, with a search for lower electronic states, 2 runs (5 to 35 atoms): 17 to 37 s each on one H100.", "HSE06-D3(BJ) single point of a molecule in our DFT code, with a search for lower electronic states (5 atoms): 11 s on one H200."]}